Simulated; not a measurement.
{"formula": "C2H5AgN2O5", "space_group": "P2_1/c", "property": "band gap under pressure", "method": {"name": "r²SCAN+rVV10, from cells of slightly less and more volume with the shape and atoms relaxed, at 0 K", "program": "dft", "known_error": "In our tests of r²SCAN on nine mostly stiff crystals without moments, the gap's dE/d ln V was on average 1.0 eV from the measured one and its dE/dP 7 meV per GPa, though a soft crystal's error per GPa can be many times that."}, "notes": ["Its molecules, chains or layers are only weakly bound to one another, so the modulus, and any slope per GPa, is rough.", "The remaining notes are on the crystal's structure and ground state.", "r²SCAN+rVV10 puts Cu's and Ag's filled d levels too high, so such a compound's gap is typically 0.8 to 1.5 eV too narrow, and can close."], "caution": "Some of these results are doubtful; see the notes after them.", "structure": {"cell": {"a": 5.503, "b": 19.049, "c": 5.261, "beta": 100.06}, "sites": [["Ag", "4e", 0.1722, 0.0168, 0.3527], ["C", "4e", 0.3403, 0.5729, 0.3658], ["C", "4e", 0.4668, 0.1142, 0.9558], ["O", "4e", 0.0244, 0.1389, 0.581], ["O", "4e", 0.1331, 0.5642, 0.4298], ["O", "4e", 0.1932, 0.7083, 0.1964], ["O", "4e", 0.208, 0.211, 0.358], ["O", "4e", 0.4093, 0.547, 0.1686], ["N", "4e", 0.0131, 0.1867, 0.4139], ["N", "4e", 0.4249, 0.6594, 0.7233], ["H", "4e", 0.339, 0.7025, 0.6302], ["H", "4e", 0.2888, 0.6347, 0.8031], ["H", "4e", 0.3406, 0.0772, 0.8421], ["H", "4e", 0.3593, 0.1467, 0.0657], ["H", "4e", 0.4401, 0.1771, 0.6273]], "relaxed_in": "r²SCAN+rVV10", "starting_structure": "a measured one from the Crystallography Open Database"}, "values": {"gap_slope_with_pressure_meV_per_GPa": -50.6, "gap_slope_with_log_volume_eV": 1.54, "least_direct_gap_slope_with_log_volume_eV": 2.3, "hydrostatic_bulk_modulus_GPa": 30.5}, "ground_state": {"method": "r²SCAN+rVV10", "program": "dft", "energy_above_hull_meV_per_atom": 376, "band_gap_eV": 2.86, "magnetic_order": "none"}, "notes_on_the_results": {"notes": ["With 2% less and more volume (steps of 0.02 in ln V), and the shape and atoms relaxed, the pressure changes by +0.66 and −0.56 GPa, which is a bulk modulus of 30.5 GPa. Each 1% of volume changes a by 0.21%, b by 0.45% and c by 0.36%, and the angles too.", "The r²SCAN+rVV10 gap changes by −32 meV when squeezed and by +29 meV when stretched, so dE/d ln V is 1.54 eV and dE/dP is −50.6 meV per GPa.", "The least direct gap changes by −48 meV when squeezed and by +44 meV when stretched, so its dE/d ln V is 2.30 eV and its dE/dP is −75.4 meV per GPa.", "Its elastic constants didn't settle whether the structure is mechanically stable, and these results are for it with its symmetry kept.", "The remaining notes are on the crystal's structure and ground state.", "Its volume ends 6% smaller than in the measured structure from which it began. The calculation leaves out thermal and zero-point expansion."]}, "run_times": {"this_property": ["r²SCAN+rVV10 relaxation in a fixed cell, 9 runs (60 atoms, 70 k-points): from 19 s (1 step) to 3.1 min (8 steps) on 16 vCPUs, summing to 13 min.", "r²SCAN+rVV10 single point with band energies, 3 runs (60 atoms): from 14 s (20 k-points, bands at 50 k-points) to 38 s (16 k-points, bands at 42 k-points) on 16 vCPUs, summing to 66 s.", "Together these used 3.7 vCPU-hours."]}}